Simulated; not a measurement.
{"property": "segregation of a dopant, solute or vacancy to a planar fault", "host": "Ag", "host_structure": "fcc", "fault": "intrinsic stacking fault on (1 1 1)", "guest": "Nb on a site of Ag", "series": ["Guests on sites of Ag at the intrinsic stacking fault on (1 1 1) in fcc Ag"], "definition": "A segregation energy is that of the cell with the guest at a site, less that with it at the reference, 13.0 Å from the fault's middle. A negative one means that the fault binds the guest.", "method": "r²SCAN in our DFT code, with plane waves and PAW, in a fixed periodic cell of 132 sites, in which the faults lie 26 Å apart and the guest 10.1 Å from its images. The learned potential PET-MAD, which knows no charge, relaxed 15 starts, with the guest or its neighbours pushed off each site. r²SCAN relaxed every atom, from each ideal site, keeping each start's symmetry. The plane waves faded out smoothly about a cutoff of 420 eV, with Gaussian smearing of 0.2 eV, and energies are taken to zero width. It was relaxed on 4×4×1 k-points, and its energy is on 6×6×2. Our DFT code's search for lower electronic states ran on each final structure, on the coarser mesh, and included magnetic ones. PBEsol and RPBE repeated the main sites as single points on r²SCAN's structures, at 330 and 330 eV. The structures were scaled by 0.988 for PBEsol and 1.026 for RPBE, which brings the pure host to that functional's own volume. As one of a random few per cent, r²SCAN's single points were repeated in VASP 6.6.1, at 520 eV and from our DFT code's moments, on the coarser mesh and with our DFT code's change to the finer one added. There is no spin–orbit coupling, and no vibration or temperature. Neighbours are listed out to 3.54 Å, or to 1.22 times the nearest one's distance if that is more.", "known_errors": "No segregation energy has been checked directly. The changes that they imply in an intrinsic fault's energy missed their check against four measured alloys of Cu and Ag, with 5 to 10% of solute: all fell, as measured, but the median error was 75% (8 mJ/m²), and the three of Cu fell too far. Wider or longer cells, or denser k-meshes, moved the energies of ten substitutional solutes in nonmagnetic elemental metals by 0.005 eV (5%) on average, and at most by 0.02. Larger cells weren't tried in compounds. A search with three times the starts and no symmetry changed one of 13 cases drawn at random, none of them an interstitial, by over 0.01 eV. That was Ni in TiN, by 0.06, which can leave its site in several directions. A metal's expansion is an estimate, corrected by the finer mesh's stress and a guessed stiffness, and can differ by 0.05 Å from its relaxed structure's.", "doubts": ["Some of these results are doubtful; see the notes after them."], "segregation_energy_on_the_site_nearest_the_fault's_middle_eV": {"r2SCAN": 0.046, "PBEsol": 0.073, "RPBE": 0.041, "r2SCAN in VASP": 0.048}, "agreement": "The methods agree on the sign. They span 0.032, or 62% of their mean size.", "lowest_site_near_the_fault": {"height_ang": -5.93, "segregation_energy_eV": {"r2SCAN": 0.005, "PBEsol": 0.005, "RPBE": 0.004, "r2SCAN in VASP": 0.004}}, "sites": [{"height_ang": -1.19, "segregation_energy_eV": {"r2SCAN": 0.046, "PBEsol": 0.073, "RPBE": 0.041, "r2SCAN in VASP": 0.048}, "r2SCAN": {"without_the_guest": {"stacking": "hexagonal", "neighbours_ang": "9 Ag at 2.904, 3 Ag at 2.910", "bader_charge_e": 0.0}, "neighbours_ang": "6 Ag at 2.909, 3 Ag at 2.915, 3 Ag at 2.920", "move_off_the_site_ang": 0.0, "bader_charge_e": 1.08, "moment_muB": 1.59, "segregation_on_the_coarser_mesh_eV": 0.051}}, {"height_ang": -3.56, "segregation_energy_eV": {"r2SCAN": 0.013, "PBEsol": 0.015, "RPBE": 0.011, "r2SCAN in VASP": 0.013}, "r2SCAN": {"without_the_guest": {"stacking": "cubic", "neighbours_ang": "12 Ag at 2.904", "bader_charge_e": 0.0}, "neighbours_ang": "9 Ag at 2.907, 3 Ag at 2.912", "move_off_the_site_ang": 0.0, "bader_charge_e": 1.08, "moment_muB": 1.47, "segregation_on_the_coarser_mesh_eV": 0.016}}, {"height_ang": -5.93, "segregation_energy_eV": {"r2SCAN": 0.005, "PBEsol": 0.005, "RPBE": 0.004, "r2SCAN in VASP": 0.004}, "r2SCAN": {"without_the_guest": {"stacking": "cubic", "neighbours_ang": "12 Ag at 2.903", "bader_charge_e": 0.0}, "neighbours_ang": "12 Ag at 2.908", "move_off_the_site_ang": 0.0, "bader_charge_e": 1.08, "moment_muB": 1.47, "segregation_on_the_coarser_mesh_eV": 0.009}}, {"height_ang": -10.67, "segregation_energy_eV": {"r2SCAN": 0.001}, "r2SCAN": {"without_the_guest": {"stacking": "cubic", "neighbours_ang": "12 Ag at 2.903", "bader_charge_e": 0.0}, "neighbours_ang": "12 Ag at 2.908", "move_off_the_site_ang": 0.0, "bader_charge_e": 1.08, "moment_muB": 1.46, "segregation_on_the_coarser_mesh_eV": 0.001}}, {"height_ang": 13.04, "role": "the reference", "stands_at_eV": 0.0, "r2SCAN": {"without_the_guest": {"stacking": "cubic", "neighbours_ang": "12 Ag at 2.903", "bader_charge_e": 0.0}, "neighbours_ang": "12 Ag at 2.908", "move_off_the_site_ang": 0.0, "bader_charge_e": 1.08, "moment_muB": 1.46}}], "change_in_the_fault's_energy_for_each_percent_of_those_sites_mJ_per_m2": {"about": "It's an estimate for dilute guests spread at random, with no segregation. One part sums the energies on the 6 atomic planes of Ag nearest the fault, and is uncertain by about 0.7, from the reference alone. The other is from the fault's own stress, as each per cent changes the lattice by +0.033%, taken as alike along all axes.", "r2SCAN": 2.9, "its_parts": {"from_the_sites": 2.8, "from_the_lattice": 0.1}}, "relaxation_volume_at_the_reference_from_the_cell's_pressure_r2SCAN_ang3": 1.7, "clean_fault_r2SCAN": {"energy_mJ_per_m2": 18.7, "expansion_along_the_normal_ang": 0.02, "volume_for_each_site_ang3": 17.3}, "perfect_crystal_r2SCAN": {"space_group": "Fm-3m (225)", "unstrained_cell_to_which_the_indices_refer": {"a_ang": 4.105, "b_ang": 4.105, "c_ang": 4.105, "alpha": 90.0, "beta": 90.0, "gamma": 90.0}, "bulk_modulus_at_fixed_shape_and_sites_GPa": 103}, "structures_r2SCAN": {"about": "The atoms are those nearest the guest, in Å from it, with z along the fault's normal.", "cell_ang": [[8.708, -5.028, 0.0], [0.0, 10.055, 0.0], [0.0, 0.0, 26.087]], "at_a_height_of_-1.19_ang": ["Nb 0.000 0.000 0.000", "Ag 1.463 2.514 0.003", "Ag 2.909 0.010 0.003", "Ag -1.445 -2.524 0.003", "Ag 1.445 -2.524 0.003", "Ag -2.909 0.010 0.003", "Ag -1.463 2.514 0.003", "Ag 1.455 0.840 -2.383", "Ag 0.000 -1.680 -2.383", "Ag -1.455 0.840 -2.383", "Ag 1.453 0.839 2.390", "Ag 0.000 -1.677 2.390", "Ag -1.453 0.839 2.390", "Ag -2.894 -1.671 -2.365", "Ag 2.894 -1.671 -2.365", "Ag 0.000 3.342 -2.365", "Ag -2.895 -1.671 2.379", "Ag 2.895 -1.671 2.379", "Ag 0.000 3.342 2.379", "Ag 0.000 0.000 4.760", "Ag -4.344 -2.508 0.004", "Ag 0.000 5.016 0.004", "Ag 4.344 -2.508 0.004", "Ag -1.453 -0.839 -4.748", "Ag 0.000 1.677 -4.748", "Ag 1.453 -0.839 -4.748", "Ag 1.449 -4.199 -2.374", "Ag -2.912 3.354 -2.374", "Ag 1.449 -4.197 2.385", "Ag -2.910 3.354 2.385"], "at_the_reference": ["Nb 0.000 0.000 0.000", "Ag 1.453 2.517 0.000", "Ag 2.907 0.000 0.000", "Ag -1.453 -2.517 0.000", "Ag 1.453 -2.517 0.000", "Ag -2.907 0.000 0.000", "Ag -1.453 2.517 0.000", "Ag 1.455 0.840 -2.374", "Ag -1.455 -0.840 2.374", "Ag 1.455 -0.840 2.374", "Ag 0.000 -1.680 -2.374", "Ag 0.000 1.680 2.374", "Ag -1.455 0.840 -2.374", "Ag 2.900 1.674 2.369", "Ag -2.900 -1.674 -2.369", "Ag 0.000 -3.349 2.369", "Ag 2.900 -1.674 -2.369", "Ag -2.900 1.674 2.369", "Ag 0.000 3.349 -2.369", "Ag 0.000 -5.028 0.000", "Ag 4.354 -2.514 0.000", "Ag 1.452 0.838 4.742", "Ag -1.452 -0.838 -4.742", "Ag 0.000 -1.677 4.742", "Ag 1.452 -0.838 -4.742", "Ag -1.452 0.838 4.742", "Ag 0.000 1.677 -4.742", "Ag 2.908 -3.354 2.372", "Ag 1.451 -4.195 -2.372", "Ag -1.451 4.195 2.372"]}, "notes_on_the_results": {"doubts": ["In PBEsol the largest moments at the main sites are 0, 0, 0 and 0 μB, unlike r²SCAN's, so its energies are of another magnetic state."]}, "run_times": ["r²SCAN relaxation of the perfect crystal, in our DFT code (1 atoms): 11 s on 8 vCPUs (AMD EPYC).", "r²SCAN relaxation of a fault, with single points of it and of the perfect crystal, in our DFT code (11 atoms): 228 s on 16 vCPUs (AMD EPYC).", "a search of a guest's sites and forms on the learned potential PET-MAD (132 atoms): 60 s on 16 vCPUs (AMD EPYC).", "r²SCAN runs of the wide cell without a guest, in our DFT code, 2 runs (132 atoms): 75 to 190 s each on 16 vCPUs (AMD EPYC, Intel Xeon).", "r²SCAN relaxation and single point of a guest at one site, in our DFT code, 5 runs (132 atoms): 2,541 to 3,583 s each on 16 vCPUs (AMD EPYC 9755, Intel Xeon 6975P-C).", "PBEsol search for the perfect crystal's volume, in our DFT code (1 atoms): 5 s on 8 vCPUs (AMD EPYC).", "PBEsol single points on r²SCAN's structures, in our DFT code, 4 runs (132 atoms): 456 to 1,292 s each on 16 vCPUs (AMD EPYC, AMD EPYC 9755, Intel Xeon, Intel Xeon 6975P-C).", "RPBE search for the perfect crystal's volume, in our DFT code (1 atoms): 6 s on 8 vCPUs (AMD EPYC).", "RPBE single points on r²SCAN's structures, in our DFT code, 4 runs (132 atoms): 507 to 1,060 s each on 16 vCPUs (Intel Xeon, Intel Xeon 6975P-C)."]}